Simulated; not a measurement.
{"formula": "Mn2HfSnO6", "space_group": "R3", "property": "band gap and magnetic moments under pressure", "method": {"name": "r²SCAN+U (U = 1.7 eV on Mn), from cells of slightly less and more volume with the shape and atoms relaxed, at 0 K", "program": "dft", "known_error": "In our tests of r²SCAN on nine mostly stiff crystals without moments, the gap's dE/d ln V was on average 1.0 eV from the measured one and its dE/dP 7 meV per GPa, though a soft crystal's error per GPa can be many times that, and those tests say nothing of a magnet's slopes."}, "notes": ["The slopes leave out spin–orbit coupling, which can change them.", "The remaining notes are on the crystal's structure and ground state.", "In our tests on oxides of divalent Mn or Ni, the gap in r²SCAN with a U was mostly too narrow, by up to 1.8 eV.", "r²SCAN+U can choose the wrong magnetic order, or give one to a crystal that really has none."], "caution": "Some of these results are doubtful; see the notes after them.", "values": {"gap_slope_with_pressure_meV_per_GPa": null, "gap_slope_with_log_volume_eV": null, "least_direct_gap_slope_with_log_volume_eV": null, "log_moment_slope_with_log_volume": 0.09, "hydrostatic_bulk_modulus_GPa": 183}, "structure": {"cell": {"a": 5.393, "c": 14.23}, "sites": [["Mn", "3a", 0, 0, 0], ["Mn", "3a", 0, 0, 0.4967], ["Hf", "3a", 0, 0, 0.2174], ["Sn", "3a", 0, 0, 0.7154], ["O", "9b", 0.0494, 0.6961, 0.2873], ["O", "9b", 0.0486, 0.3509, 0.7862]], "relaxed_in": "r²SCAN+U (U = 1.7 eV on Mn)", "starting_structure": "a calculated one from the Alexandria database"}, "ground_state": {"method": "r²SCAN+U", "program": "dft", "energy_above_hull_meV_per_atom": 21, "band_gap_eV": 2.68, "band_gap_with_spin_orbit_eV": 2.68, "magnetic_order": "ferrimagnetic"}, "notes_on_the_results": {"notes": ["With 2% less and more volume (steps of 0.02 in ln V), and the shape and atoms relaxed, in the same magnetic order, the pressure changes by +3.82 and −3.52 GPa, which is a bulk modulus of 183 GPa. Each 1% of volume changes a by 0.28% and c by 0.44%.", "The r²SCAN+U gap changes by +45 meV when squeezed and by −53 meV when stretched. Those make no single slope. The squeezed side alone gives a dE/d ln V of −2.23 eV and the stretched side −2.65, and neither counts as a result.", "The least direct gap changes by +43 meV when squeezed and by −51 meV when stretched. Those make no single slope. The squeezed side alone gives a dE/d ln V of −2.15 eV and the stretched side −2.55, and neither counts as a result.", "The integral of the spin density's size, which is 0.97 μB per atom, changes by −0.18% when squeezed and by +0.18% when stretched, so d ln m/d ln V is 0.09.", "The remaining notes are on the crystal's structure and ground state.", "Its opposed Mn moments are equal, as in an antiferromagnet, and it counts as ferrimagnetic only because no symmetry relates their sites."]}, "run_times": {"this_property": ["r²SCAN+U relaxation in a fixed cell, 5 runs (10 atoms, 7×7×7 k-mesh, spin-polarised): from 13 s (2 steps) to 35 s (6 steps) on 16 vCPUs (AMD EPYC), summing to 1.9 min.", "r²SCAN+U single point with band energies, 3 runs (10 atoms, 7×7×7 k-mesh, spin-polarised): from 12 s (bands at 54 k-points) to 23 s (bands at 52 k-points) on 16 vCPUs, summing to 48 s.", "Together these used 43 vCPU-minutes."]}}